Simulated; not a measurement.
{"formula": "C8H6ClN3O2S4", "space_group": "P-1", "property": "relaxed structure and formation energy", "method": {"name": "r²SCAN+rVV10", "program": "dft", "known_error": "On molecular and organic crystals with hydrogen in our tests, none with a Hubbard U, it put 14 formation energies 0.1 eV per atom below their measured enthalpies, and made volumes 5% too small, on average. Its competing phases and elements may have used any of our builds. Put on one zero, their energies agreed within 0.13 meV per atom in nine of ten, but about one magnetic run in fifty ended in another state."}, "notes": ["The hull is built from a list of measured and predicted phases of these elements, in the same method. Most of those were relaxed by a learned potential and then loosely by DFT, which in a few left the potential's cell as it was.", "The formation energy leaves out zero-point energy, which matters with so much hydrogen.", "The cohesive energy is relative to free atoms, and not to free molecules.", "An organic compound can lie far above the hull and still keep, since its bonds change only over high barriers.", "The groups are judged by their atoms' distances, and leave out bonds to metals.", "A label such as C1 counts that element's sites, in the structure's order.", "The formation energy is relative to graphite, H₂ molecules, O₂ molecules, N₂ molecules, orthorhombic S₈ and Cl₂ molecules.", "Our list of phases has no other structure of this formula, so none was compared."], "caution": "Some of these results are doubtful; see the notes after them.", "structure": {"cell": {"a": 8.06, "b": 9.029, "c": 9.727, "alpha": 112.28, "beta": 95.73, "gamma": 100.8}, "sites": [["C", "2i", 0.015, 0.2409, 0.1983], ["C", "2i", 0.0772, 0.6962, 0.8885], ["C", "2i", 0.1961, 0.5178, 0.9376], ["C", "2i", 0.2126, 0.224, 0.7751], ["C", "2i", 0.2384, 0.6235, 0.5268], ["C", "2i", 0.2463, 0.37, 0.9132], ["C", "2i", 0.2514, 0.6527, 0.086], ["C", "2i", 0.4715, 0.1514, 0.4366], ["H", "2i", 0.1705, 0.5287, 0.5587], ["H", "2i", 0.1794, 0.728, 0.5559], ["H", "2i", 0.2438, 0.5725, 0.4066], ["H", "2i", 0.3368, 0.095, 0.3839], ["H", "2i", 0.4497, 0.9379, 0.5939], ["H", "2i", 0.4855, 0.2124, 0.5591], ["O", "2i", 0.3411, 0.6542, 0.1963], ["O", "2i", 0.4379, 0.7912, 0.7959], ["N", "2i", 0.0906, 0.1867, 0.2676], ["N", "2i", 0.0999, 0.547, 0.8325], ["N", "2i", 0.266, 0.0958, 0.7726], ["S", "2i", 0.1692, 0.8204, 0.0787], ["S", "2i", 0.365, 0.3513, 0.0604], ["S", "2i", 0.3709, 0.1109, 0.9298], ["S", "2i", 0.4537, 0.6961, 0.6334], ["Cl", "2i", 0.106, 0.2118, 0.6084]], "relaxed_in": "r²SCAN+rVV10", "before_relaxation": {"source": "a measured one from the Crystallography Open Database", "space_group": "P-1", "cell": {"a": 8.314, "b": 9.068, "c": 9.915, "alpha": 112.17, "beta": 97.07, "gamma": 100.08}, "sites": [["C", "2i", 0.0102, 0.2396, 0.1942], ["C", "2i", 0.0817, 0.6955, 0.8933], ["C", "2i", 0.1985, 0.5187, 0.9427], ["C", "2i", 0.2165, 0.2283, 0.7811], ["C", "2i", 0.2382, 0.6345, 0.5295], ["C", "2i", 0.2485, 0.3731, 0.9178], ["C", "2i", 0.2496, 0.651, 0.0874], ["C", "2i", 0.4742, 0.1611, 0.4353], ["H", "2i", 0.1725, 0.5523, 0.5526], ["H", "2i", 0.1912, 0.7285, 0.5552], ["H", "2i", 0.2384, 0.5908, 0.425], ["H", "2i", 0.358, 0.114, 0.3901], ["H", "2i", 0.466, 0.9239, 0.5887], ["H", "2i", 0.4868, 0.2138, 0.5414], ["O", "2i", 0.3368, 0.654, 0.1971], ["O", "2i", 0.4375, 0.7888, 0.7905], ["N", "2i", 0.0836, 0.1866, 0.2613], ["N", "2i", 0.1031, 0.549, 0.8359], ["N", "2i", 0.271, 0.1026, 0.7784], ["S", "2i", 0.168, 0.8174, 0.0797], ["S", "2i", 0.3659, 0.3535, 0.0617], ["S", "2i", 0.3759, 0.1176, 0.9337], ["S", "2i", 0.4449, 0.6929, 0.6322], ["Cl", "2i", 0.1084, 0.215, 0.6175]]}}, "values": {"formation_energy_eV_per_atom": -0.05, "energy_above_hull_meV_per_atom": 363, "cohesive_energy_eV_per_atom": 4.61, "band_gap_eV": 1.61, "gap_is_direct": true, "least_direct_gap_eV": 1.61, "density_g_per_cm3": 1.79, "volume_Å3_per_atom": 13.17, "magnetic_order": "none", "covalent_groups_of_non_metals_per_formula_unit": {"C6ClN3OS3": 1, "C2H6OS": 1}, "dimensions_of_bonding": 0, "is_polar": false, "nearest_neighbours_Å": {"C–H": 1.09, "C–N": 1.16, "C–O": 1.23, "C–C": 1.41, "O–S": 1.52, "N–S": 1.62, "C–Cl": 1.71, "C–S": 1.72}, "neighbours": {"C1": "1 N at 1.16 Å and 1 C at 1.41 Å (N–C–C 179°)", "C2": "1 N at 1.30 Å, 1 C at 1.41 Å (N–C–C 122°) and 1 S at 1.75 Å", "C3": "1 N at 1.36 Å and 2 C at 1.41 and 1.45 Å", "C4": "1 N at 1.30 Å, 1 C at 1.44 Å (N–C–C 120°) and 1 Cl at 1.71 Å", "C5 and C8": "3 H at 1.09 Å and 1 S at 1.79 Å", "C6": "2 C at 1.41 and 1.44 Å (128° apart) and 1 S at 1.72 Å", "C7": "1 O at 1.23 Å, 1 C at 1.45 Å (O–C–C 127°) and 1 S at 1.78 Å", "H1, H2, H3, H4, H5 and H6": "1 C at 1.09 Å", "O1": "1 C at 1.23 Å", "O2": "1 S at 1.52 Å", "N1": "1 C at 1.16 Å", "N2": "2 C at 1.30 and 1.36 Å (111° apart)", "N3": "1 C at 1.30 Å and 1 S at 1.62 Å (C–N–S 117°)", "S1": "2 C at 1.75 and 1.78 Å (88° apart)", "S2": "1 C at 1.72 Å and 1 S at 2.07 Å (C–S–S 93°)", "S3": "1 N at 1.62 Å and 1 S at 2.07 Å (N–S–S 97°)", "S4": "1 O at 1.52 Å and 2 C at 1.79 Å", "Cl": "1 C at 1.71 Å"}, "lowest_mixture_of_other_formulas": [{"formula": "C3H3O3N3", "space_group": "C2/c", "share_of_atoms": 0.333, "formation_energy_eV_per_atom": -0.711, "structure_is_from": "the Materials Project"}, {"formula": "NH4Cl", "space_group": "P-43m", "share_of_atoms": 0.25, "formation_energy_eV_per_atom": -0.706, "structure_is_from": "the Materials Project"}, {"formula": "C", "share_of_atoms": 0.25}, {"formula": "S", "share_of_atoms": 0.167}], "energy_above_that_mixture_meV_per_atom": 363}, "measured": ["Measured at an unlisted temperature: a = 8.314 Å, b = 9.068 Å, c = 9.915 Å, α = 112.17°, β = 97.07° and γ = 100.08° (Rees et al., Journal of the Chemical Society, Perkin Transactions 1, 2002; COD 7204386). The relaxed volume is 5.2% smaller. In the measured cell, the relaxed fractional coordinates put every atom but H within 0.10 Å of its measured place, and every H within 0.25 Å. A measured place of H is often rough, above all where it was found with X-rays, which hardly see H and put it too near the atom that it is bonded to. One C atom's nearest N in the measured crystal lies at 1.14 Å, and in the relaxed one those two lie 1.16 Å apart. Either the calculation or the measurement may be at fault, since published coordinates are often much less sure than the cell.", "Measured: volume 13.89 Å³/atom (293 K, diffraction)."], "notes_on_the_results": {"notes": ["DFT reaches this structure both by itself and after a learned potential has taken the relaxation's first steps. No distortion of lower symmetry was looked for, except any that an order of spins or orbitals brings, so the crystal may be unstable against one.", "Its volume ends 5% smaller than in the measured structure from which it began. The calculation leaves out thermal and zero-point expansion.", "The strongest bonds, judged by their lengths, form separate C₆ON₃S₃Cl and C₂H₆OS groups, and the shortest contact between those is H–O at 2.37 Å. Between atoms other than H it is O–S at 2.67 Å.", "No moments survive from a start with parallel spins.", "The band gap is direct, at the zone-boundary point k = (0, 0.5, 0). Here k is in the reciprocal axes of the conventional cell.", "In our tests on crystals of molecules, so narrow a gap in r²SCAN+rVV10 was typically 25 to 40% narrower than HSE06's, which may itself be too narrow."]}, "run_times": {"relaxation_and_ground_state": ["The learned potential PET-MAD, first guess at the structure, which DFT may not use (48 atoms): 39 s on 4 vCPUs (AMD EPYC).", "r²SCAN+rVV10 single point, 2 runs (48 atoms, 18 k-points, spin-polarised): 25 to 27 s each on 16 vCPUs (Intel Xeon).", "r²SCAN+rVV10 relaxation, 4 runs (48 atoms): from 16 s (18 k-points, 2 steps) to 87 s (80 k-points, 2 steps) on 16 vCPUs (Intel Xeon), summing to 3.2 min.", "r²SCAN+rVV10 single point with band energies, 2 runs (48 atoms, 18 k-points): 41 s (bands at 40 k-points) and 51 s (bands at 76 k-points) on 16 vCPUs (Intel Xeon).", "Together these used 93 vCPU-minutes."]}}